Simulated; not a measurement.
{"formula": "Sr3Al2As4", "space_group": "C2/c", "property": "point defect", "of": {"defect": "As vacancy", "site": ["As", "8f", 0.159, 0.0822, 0.5741]}, "method": {"name": "DD-RSH-CAM supercell at one k-point, with the atoms held where r²SCAN+rVV10 left them after a search in PBEsol, and corrected for its size", "program": "VASP 6.6.1, with our DFT code for the band gap and the permittivities, and pydefect 0.10.1 for the correction", "known_error": "Seven anion vacancies' levels were 0.2 eV from measured ones on average."}, "notes": ["Charges from +3 to −1 were calculated, in a supercell of 54 atoms whose images lie 10.4 Å apart. There, at one mean-value k-point, away from Γ, VASP relaxed 14 defect structures with PBEsol, and then, with r²SCAN+rVV10, the best at each charge that the defect held. A relaxation stops, often at its first step in the second functional, once it is predicted to gain under 4 meV more in the first or 8 meV in the second, and that gain is counted. One that runs out of steps may have up to 50 meV left. The size correction (after Kumagai and Oba) uses a static permittivity of 13.6 to 17.4 by axis. Of two sites it is on the one that is lowest at a charge of +3, by 0.57 eV in PBEsol. Its other charges were started only there, and on another site its levels may differ.", "The remaining notes are on the crystal's structure and ground state.", "The gap in r²SCAN+rVV10 is typically 20 to 30% too narrow, by our tests."], "caution": "Some of these results are doubtful; see the notes after them.", "structure": {"cell": {"a": 13.5, "b": 10.442, "c": 6.806, "beta": 90.48}, "sites": [["Sr", "4e", 0, 0.0982, 0.25], ["Sr", "8f", 0.1221, 0.3704, 0.5381], ["Al", "8f", 0.205, 0.1234, 0.9189], ["As", "8f", 0.116, 0.3245, 0.0245], ["As", "8f", 0.159, 0.0822, 0.5741]], "relaxed_in": "r²SCAN+rVV10", "starting_structure": "a calculated one from the Materials Project"}, "values": {"host_band_gap_eV": 1.91, "stable_charges": [3, 2, 1, 0, -1], "further_charges_may_be_stable": true, "transition_levels": [{"charges": "+3/+2", "above_valence_band_eV": 0.19, "below_conduction_band_eV": 1.72}, {"charges": "+2/+1", "above_valence_band_eV": 0.28, "below_conduction_band_eV": 1.63}, {"charges": "+1/0", "above_valence_band_eV": 1.25, "below_conduction_band_eV": 0.66}, {"charges": "0/-1", "above_valence_band_eV": 1.43, "below_conduction_band_eV": 0.48}]}, "ground_state": {"method": "r²SCAN+rVV10", "program": "our DFT code", "energy_above_hull_meV_per_atom": 0, "magnetic_order": "none"}, "notes_on_the_results": {"notes": ["VASP then ran DD-RSH-CAM on five of the defect's structures and on the perfect cell, with the atoms held. Those are the states that were stable in r²SCAN or might become so, and the hybrid hasn't tested any other charge. The valence-band top is the perfect cell's highest level, moved by r²SCAN's step from its k-point to the true top, and the gap of 1.9 eV is DD-RSH-CAM's by our DFT code. DD-RSH-CAM's share of exact exchange falls from 100% at short range to 12% at long range, which is the inverse of the crystal's electronic permittivity, and is half way between at 0.4 Å.", "As the Fermi level rises through the gap, the defect's charge goes from +3 to +2, then +1, then 0, then −1. (+3/+2) lies 0.19 eV above the valence-band top and 1.72 eV below the conduction-band bottom. (+2/+1) lies 0.28 eV above the valence-band top and 1.63 eV below the conduction-band bottom. (+1/0) lies 1.25 eV above the valence-band top and 0.66 eV below the conduction-band bottom. (0/−1) lies 1.43 eV above the valence-band top and 0.48 eV below the conduction-band bottom.", "Counting from the valence-band top, the study from r²SCAN+rVV10's energies, in HSE06's gap of 1.8 eV, has (+2/+1) at 0.14 eV; (+1/0) at 1.08 eV; (0/−1) at 1.35 eV. That puts (+2/+1) 1.64 eV, (+1/0) 0.70 eV and (0/−1) 0.43 eV below HSE06's conduction-band bottom.", "At a charge of +3, its 2 nearest Al (at first 2.47 Å away) move about 0.55 Å outwards. At a charge of +2, with one unpaired electron and 32% of the atoms' spin on one As and one Al, its 2 nearest Al (at first 2.47 Å away) move about 0.2 Å outwards. At a charge of +1, its 2 nearest Al (at first 2.47 Å away) move about 0.2 Å inwards. At a charge of 0, with one unpaired electron and 49% of the atoms' spin on two Al and one As, its 2 nearest Al (at first 2.47 Å away) move about 0.2 Å inwards. At a charge of −1, its 2 nearest Al (at first 2.47 Å away) move about 0.2 Å inwards.", "That near the valence-band top, and at so high a charge, (+3/+2) and (+2/+1) may not lie in the gap at all, given the error of the correction for the cell's size.", "The study in r²SCAN has these doubts, which the hybrid hasn't tested. With the Fermi level at the conduction-band bottom, Al on As's site and a distant vacancy of Al together cost 0.7 eV less, so there this vacancy may turn into such a pair.", "The charges +2 and 0 are stable by 0.09 eV at most, which is within this method's error, so they may not all be stable."]}, "run_times": {"this_property": ["Our DFT code, r²SCAN DFPT permittivity and Born charges with their ground state (18 atoms, 50 k-points, further k-points of its own for the field's response): 3.0 min on 16 vCPUs (AMD EPYC).", "Our DFT code, RPA@r²SCAN dielectric matrix at one q-point with its ground state (18 atoms, 2 k-points, 2,001 empty bands, 150 eV screening cutoff): 91 s on 16 vCPUs (AMD EPYC).", "Our DFT code, DD-RSH-CAM single point (18 atoms, 36 k-points): 2.4 min on 32 vCPUs (AMD EPYC).", "Our DFT code, DD-RSH-CAM's screened stand-in single point with band energies (18 atoms, 36 k-points, bands at 2 k-points): 3.1 min on 32 vCPUs (AMD EPYC).", "Our DFT code, r²SCAN single point (18 atoms, 24 k-points): 7 s on 4 vCPUs (AMD EPYC).", "Our DFT code, r²SCAN single point (18 atoms, 90 k-points): 14 s on 16 vCPUs (AMD EPYC).", "Our DFT code, r²SCAN single point with band energies (18 atoms, 24 k-points, bands at 64 k-points): 16 s on 16 vCPUs (AMD EPYC).", "Our DFT code, r²SCAN single point with band energies, 2 runs (18 atoms): 12 s (24 k-points, bands at 5 k-points) and 27 s (50 k-points, bands at 4 k-points) on 4 vCPUs (AMD EPYC).", "Our DFT code, HSE06 single point with band energies (18 atoms, 36 k-points, bands at 1 k-point): 2.2 min on 32 vCPUs (AMD EPYC).", "Our DFT code, r²SCAN DFPT Γ-point phonons, permittivity and Born charges with their ground state (18 atoms, 30 k-points, further k-points of its own for the field's response): 7.4 min on 16 vCPUs (Intel Xeon).", "pydefect, finite-size charge corrections, 19 runs: 2 to 3 s each on 4 vCPUs, summing to 41 s.", "Its runs, timed or not, include those on the perfect crystal, and the semilocal search for the defect's structures."]}}